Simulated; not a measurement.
{"formula": "Ba4In2Te2S5", "space_group": "P4/mbm", "property": "surface energy and band edges", "of": {"face": "(0 0 1)", "termination": "half a plane of Te, with In at 1.77 Å beneath it as cut"}, "method": {"name": "r²SCAN+rVV10 on a slab, with HSE06 for the band edges that are marked so", "program": "dft", "known_error": "In our tests on ten faces, ionisation energies were on average 0.4 eV off in HSE06 and 0.8 in r²SCAN, and up to 1.1 and 1.7 too low (MgO), and seven faces' affinities 0.3 and 0.4 eV off on average, and up to 0.9 and 1.2; the surface energy is untested."}, "notes": ["The band edges are the crystal's own, and leave out the face's states in the gap.", "The cut leaves half of one plane on each side, and a face that ends in a whole plane can have very different values.", "The cut breaks 11.4 Ba–Te (3.89 Å) and 5.7 In–Te (2.82 Å) bonds per nm², for the two new faces together.", "The slab is bare and stoichiometric. A learned potential (PET-OMat) chose its cut and starting positions, from which r²SCAN+rVV10 relaxed it, with its middle held. A reconstruction may have been missed.", "The remaining notes are on the crystal's structure and ground state.", "The gap in r²SCAN+rVV10 is typically 20 to 30% too narrow, by our tests.", "With spin–orbit coupling a gap in r²SCAN+rVV10 is usually too narrow, so it needn't be nearer the real one than the gap without."], "values": {"surface_energy_J_per_m2": 0.81, "ionisation_energy_eV": 6.25, "electron_affinity_eV": 3.86, "ionisation_energy_hse06_eV": 6.54, "electron_affinity_hse06_eV": 3.64, "gap_at_face_eV": 1.63, "filled_surface_states_above_valence_top_eV": 0.54, "empty_surface_states_below_conduction_bottom_eV": 0.22, "tensile_surface_stress_averaged_over_directions_N_per_m": 0.1, "outer_atoms_move_out_from_slab_middle_A": {"Te": 0.03}}, "structure": {"cell": {"a": 8.37, "c": 11.042}, "sites": [["Ba", "4e", 0, 0, 0.2815], ["Ba", "4g", 0.1576, 0.6576, 0], ["In", "4f", 0, 0.5, 0.3396], ["Te", "4h", 0.185, 0.685, 0.5], ["S", "2a", 0, 0, 0], ["S", "8k", 0.3433, 0.8433, 0.1952]], "relaxed_in": "r²SCAN+rVV10", "starting_structure": "a calculated one from the Materials Project", "slab": {"atoms": 52, "thickness_A": 22.1, "surface_cell": {"a": 8.37, "b": 8.37, "gamma": 90.0}}}, "ground_state": {"method": "r²SCAN+rVV10", "program": "dft", "energy_above_hull_meV_per_atom": 0, "magnetic_order": "none"}, "notes_on_the_results": {"notes": ["The values leave out spin–orbit coupling, which takes the crystal's gap from 2.39 to 2.28 eV, and can move both band edges."]}, "run_times": {"this_property": ["The learned potential PET-OMat, first guess at the structure, which DFT may not use (26 atoms): 13 s on 4 vCPUs (AMD EPYC).", "The learned potential PET-OMat, screening and relaxations of candidate slabs, 3 runs (at most 128 atoms): from 65 s (1 face) to 8.2 min (13 faces) on 16 vCPUs, summing to 11 min.", "r²SCAN+rVV10 relaxation in a fixed cell, 10 runs (cell with vacuum): from 20 s (26 atoms, 4 k-points, 5 steps) to 2.3 min (156 atoms, 2 k-points, 5 steps) on 16 vCPUs (AMD EPYC), summing to 11 min.", "r²SCAN+rVV10 single point, 15 runs: from 12 s (26 atoms, 9 k-points, cell with vacuum) to 2.9 min (156 atoms, 4 k-points, cell with vacuum) on 16 vCPUs, summing to 12 min.", "r²SCAN+rVV10 single point, 4 runs (26 atoms): from 20 s (18 k-points) to 26 s (24 k-points) on 4 vCPUs (AMD EPYC), summing to 91 s.", "r²SCAN+rVV10 single point with band energies, 5 runs (cell with vacuum): from 55 s (52 atoms, 9 k-points, bands at 16 k-points) to 8.4 min (156 atoms, 4 k-points, bands at 14 k-points) on 16 vCPUs (AMD EPYC), summing to 18 min.", "r²SCAN+rVV10 single point with band energies, 2 runs (26 atoms, bands at 1 k-point): 17 s (8 k-points) and 20 s (18 k-points) on 4 vCPUs (AMD EPYC).", "HSE06 single point with band energies (26 atoms, 18 k-points, bands at 2 k-points): 32 s on 32 vCPUs (AMD EPYC).", "HSE06 single point, 5 runs (cell with vacuum): from 52 s (26 atoms, 4 k-points) to 2.3 min (104 atoms, 1 k-point) on 16 vCPUs (AMD EPYC), summing to 8.2 min.", "Together these used 16 vCPU-hours.", "These runs were for 5 cuts of its faces together."]}}